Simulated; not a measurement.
{"formula": "CdZnTe2", "space_group": "R3m", "property": "point defect", "of": {"defect": "Cd on Zn's site"}, "method": {"name": "DD-RSH-CAM supercell at one k-point, with the atoms held where r²SCAN+rVV10 left them after a search in PBEsol, and corrected for its size", "program": "VASP 6.6.1, with our DFT code for the band gap and the permittivities, and pydefect 0.10.1 for the correction", "known_error": "This sort of defect wasn't checked systematically, but donors' levels deeper than 0.1 eV were 0.4 eV from measured ones on average, and anion vacancies' 0.2 eV."}, "notes": ["Charges from +2 to −2 were calculated, in a supercell of 48 atoms whose images lie 11.8 Å apart. There, at one mean-value k-point, away from Γ, VASP relaxed 15 defect structures with PBEsol, and then, with r²SCAN+rVV10, the best at each charge that the defect held. A relaxation stops, often at its first step in the second functional, once it is predicted to gain under 4 meV more in the first or 8 meV in the second, and that gain is counted. One that runs out of steps may have up to 50 meV left. The size correction (after Kumagai and Oba) uses a static permittivity of 10.5 to 10.7 by axis.", "An electron that might trap itself beside it wasn't sought. Only the nearest neighbours are listed, so longer bonds may be left out.", "The remaining notes are on the crystal's structure and ground state.", "The gap in r²SCAN+rVV10 is typically 20 to 30% too narrow, by our tests.", "With spin–orbit coupling a gap in r²SCAN+rVV10 is usually too narrow, so it needn't be nearer the real one than the gap without."], "structure": {"cell": {"a": 4.446, "c": 21.933}, "sites": [["Cd", "3a", 0, 0, 0], ["Zn", "3a", 0, 0, 0.4977], ["Te", "3a", 0, 0, 0.128], ["Te", "3a", 0, 0, 0.6176]], "relaxed_in": "r²SCAN+rVV10", "starting_structure": "a calculated one from the Alexandria database"}, "values": {"host_band_gap_eV": 2.11, "stable_charges": [0], "transition_levels": []}, "ground_state": {"method": "r²SCAN+rVV10", "program": "our DFT code", "energy_above_hull_meV_per_atom": 21, "magnetic_order": "none"}, "notes_on_the_results": {"notes": ["VASP then ran DD-RSH-CAM on one of the defect's structures and on the perfect cell, with the atoms held. Those are the states that were stable in r²SCAN or might become so, and the hybrid hasn't tested any other charge. The valence-band top is the perfect cell's highest level, moved by r²SCAN's step from its k-point to the true top, and the gap of 2.1 eV is DD-RSH-CAM's by our DFT code. These values leave out spin–orbit coupling, which narrows the ground state's gap by 0.27 eV. DD-RSH-CAM's share of exact exchange falls from 100% at short range to 13% at long range, which is the inverse of the crystal's electronic permittivity, and is half way between at 0.4 Å.", "The defect is neutral at every Fermi level, with no level found in the gap. No positive state was found to be stable in the gap. No negative state was found to be stable in the gap.", "Counting from the valence-band top, the study from r²SCAN+rVV10's energies, in HSE06's gap of 1.7 eV, has no level in the gap.", "At a charge of 0, it has 4 Te at 2.79 to 2.83 Å, where Zn had 4 Te at 2.63 to 2.69 Å.", "The remaining notes are on the crystal's structure and ground state.", "Another structure of this formula, one from the Materials Project in space group I-42d, lies 18 meV per atom below the crystal."]}, "run_times": {"this_property": ["Our DFT code, r²SCAN DFPT permittivity and Born charges with their ground state (4 atoms, 196 k-points, 784-point k-mesh for the density and further k-points of its own for the field's response): 57 s on 4 vCPUs (AMD EPYC).", "Our DFT code, RPA@r²SCAN dielectric matrix at one q-point with its ground state (4 atoms, 4 k-points, 1,124 empty bands, 150 eV screening cutoff): 8 s on 16 vCPUs (AMD EPYC).", "Our DFT code, DD-RSH-CAM single point (4 atoms, 108 k-points): 24 s on 16 vCPUs (AMD EPYC).", "Our DFT code, r²SCAN single point, 2 runs (4 atoms): 6 s (108 k-points) and 7 s (338 k-points) on 4 vCPUs (AMD EPYC).", "Our DFT code, r²SCAN single point with band energies, 3 runs (4 atoms): from 4 s (108 k-points, bands at 3 k-points) to 15 s (196 k-points, bands at 4 k-points) on 4 vCPUs (AMD EPYC), summing to 27 s.", "Our DFT code, HSE06 single point (4 atoms, 108 k-points): 17 s on 16 vCPUs (AMD EPYC).", "Our DFT code, r²SCAN DFPT Γ-point phonons, permittivity and Born charges with their ground state (4 atoms, 196 k-points, 784-point k-mesh for the density and further k-points of its own for the field's response): 33 s on 16 vCPUs (AMD EPYC).", "pydefect, finite-size charge corrections, 12 runs: 3 to 4 s each on 4 vCPUs (AMD EPYC), summing to 37 s.", "Its runs, timed or not, include those on the perfect crystal, and the semilocal search for the defect's structures."]}}